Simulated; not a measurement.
{"formula": "SbPS4", "space_group": "P-1", "property": "point defect", "of": {"defect": "F on S's site", "site": ["S", "2i", 0.2424, 0.6308, 0.6615]}, "method": {"name": "HSE06 supercell at one k-point, with the atoms held where r²SCAN+rVV10 left them after a search in PBEsol, and corrected for its size", "program": "VASP 6.6.1, with our DFT code for the band gap and the permittivities, and pydefect 0.10.1 for the correction", "known_error": "Twenty donors' levels were 0.13 eV from measured ones on average, but the eight deeper than 0.1 eV were 0.3 off and the worst 1.2."}, "notes": ["Only the nearest neighbours are listed, so longer bonds may be left out.", "The remaining notes are on the crystal's structure and ground state.", "The gap in r²SCAN+rVV10 is typically 20 to 30% too narrow, by our tests."], "caution": "Some of these results are doubtful; see the notes after them.", "structure": {"cell": {"a": 6.322, "b": 13.014, "c": 22.477, "alpha": 89.91, "beta": 90.07, "gamma": 93.39}, "sites": [["Sb", "2i", 0.085, 0.4965, 0.3203], ["Sb", "2i", 0.1194, 0.773, 0.0878], ["Sb", "2i", 0.1436, 0.9837, 0.342], ["Sb", "2i", 0.3522, 0.9945, 0.8212], ["Sb", "2i", 0.385, 0.2706, 0.5869], ["Sb", "2i", 0.4142, 0.4834, 0.8418], ["P", "2i", 0.066, 0.4323, 0.1751], ["P", "2i", 0.114, 0.7965, 0.4467], ["P", "2i", 0.1411, 0.023, 0.1287], ["P", "2i", 0.3572, 0.9337, 0.6752], ["P", "2i", 0.3999, 0.2946, 0.9451], ["P", "2i", 0.4267, 0.5197, 0.6295], ["S", "2i", 0.0066, 0.5787, 0.1997], ["S", "2i", 0.0317, 0.76, 0.3612], ["S", "2i", 0.0502, 0.9126, 0.1895], ["S", "2i", 0.1194, 0.9032, 0.8997], ["S", "2i", 0.1548, 0.1983, 0.5022], ["S", "2i", 0.1578, 0.9253, 0.6037], ["S", "2i", 0.189, 0.1911, 0.9845], ["S", "2i", 0.2133, 0.6468, 0.8476], ["S", "2i", 0.2424, 0.6308, 0.6615], ["S", "2i", 0.1953, 0.8671, 0.7469], ["S", "2i", 0.2645, 0.4458, 0.5601], ["S", "2i", 0.2671, 0.4364, 0.943], ["S", "2i", 0.211, 0.3665, 0.2474], ["S", "2i", 0.282, 0.938, 0.4431], ["S", "2i", 0.2838, 0.9471, 0.0599], ["S", "2i", 0.2626, 0.424, 0.1036], ["S", "2i", 0.301, 0.6949, 0.4873], ["S", "2i", 0.2962, 0.4068, 0.3998], ["S", "2i", 0.3539, 0.1345, 0.1595], ["S", "2i", 0.3331, 0.7017, 0.0025], ["S", "2i", 0.3852, 0.1469, 0.348], ["S", "2i", 0.4526, 0.0795, 0.7004], ["S", "2i", 0.4726, 0.2599, 0.8594], ["S", "2i", 0.4906, 0.409, 0.6901]], "relaxed_in": "r²SCAN+rVV10", "starting_structure": "a measured one from the Crystallography Open Database"}, "values": {"host_band_gap_eV": 2.75, "stable_charges": [1, -1], "transition_levels": [{"charges": "+1/-1", "above_valence_band_eV": 1.69, "below_conduction_band_eV": 1.06}]}, "ground_state": {"method": "r²SCAN+rVV10", "program": "our DFT code", "energy_above_hull_meV_per_atom": 0, "magnetic_order": "none"}, "notes_on_the_results": {"notes": ["Charges from +1 to −1 were calculated, in a supercell of 144 atoms whose images lie 12.6 Å apart. There, at one mean-value k-point, away from Γ, VASP relaxed 13 defect structures with PBEsol, and then, with r²SCAN+rVV10, the best at each charge that the defect held. A relaxation stops, often at its first step in the second functional, once it is predicted to gain under 4 meV more in the first or 8 meV in the second, and that gain is counted. One that runs out of steps may have up to 50 meV left. The size correction (after Kumagai and Oba) uses a static permittivity of 7 to 22 by axis. Of three sites it is on the one that is lowest at a charge of +1, by 0.07 and 0.18 eV in PBEsol. Its other charges were started only there, and on another site its levels may differ. Of the 24 sites that S has, only three were calculated.", "VASP then ran HSE06 on three of the defect's structures and on the perfect cell, with the atoms held. Those are the states that were stable in r²SCAN or might become so, and the hybrid hasn't tested any other charge. The valence-band top is the perfect cell's highest level, moved by r²SCAN's step from its k-point to the true top, and the gap of 2.7 eV is HSE06's by our DFT code. These values leave out spin–orbit coupling, which narrows the ground state's gap by 0.04 eV.", "As the Fermi level rises through the gap, the defect's charge goes from +1 to −1. (+1/−1) lies 1.69 eV above the valence-band top and 1.06 eV below the conduction-band bottom. It takes more than one electron at once (negative U), and there the charge 0 lies 0.32 eV higher.", "Counting from the valence-band top, the study from r²SCAN+rVV10's energies, in the same gap, has (+1/−1) at 1.60 eV.", "At a charge of +1, it has 1 P at 1.61 Å, where S had 1 P at 2.04 Å and 1 Sb at 2.61 Å (of which 1 Sb is now 3.04 Å away), and lies 0.6 Å off the site. At a charge of −1, it has 1 Sb at 1.95 Å, where S had 1 P at 2.04 Å and 1 Sb at 2.61 Å (of which 1 P is now 3.08 Å away), and lies 1.4 Å off the site, and one Sb atom has moved 0.8 Å towards the defect's site.", "At a charge of 0, HSE06 leaves a force of 0.9 eV/Å, net of any in the perfect cell, on an atom of a localised state that misses being stable by 0.32 eV, so that state might gain up to some tenths of an eV by relaxing.", "HSE06 often makes so wide a gap too narrow, by a few tenths of an eV or, in the widest, by over 2 eV, so levels may lie further from one edge or both than is given, and one just inside the true gap may be missed."]}, "run_times": {"this_property": ["Our DFT code, r²SCAN single point, 2 runs (72 atoms): 3 s (6 k-points) and 3 s (24 k-points) on one H100 GPU.", "Our DFT code, r²SCAN single point with band energies, 3 runs (72 atoms, 6 k-points): from 24 s (bands at 14 k-points) to 55 s (bands at 32 k-points) on 16 vCPUs (AMD EPYC), summing to 2.2 min.", "Our DFT code, r²SCAN single point with band energies (72 atoms, 12 k-points, bands at 4 k-points): 4 s on one H100 GPU.", "Our DFT code, HSE06 single point (72 atoms, 4 k-points): 5.5 min on 32 vCPUs (AMD EPYC).", "Our DFT code, r²SCAN DFPT Γ-point phonons, permittivity and Born charges with their ground state (72 atoms, 8 k-points, further k-points of its own for the field's response): 53 min on 16 vCPUs (Intel Xeon).", "pydefect, finite-size charge corrections, 14 runs: 2 to 4 s each on 4 vCPUs, summing to 46 s.", "Its runs, timed or not, include those on the perfect crystal, and the semilocal search for the defect's structures."]}}